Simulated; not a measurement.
{"molecule": "VS2", "what": "The cross section and rate for the ionisation of vanadium disulfide by electrons, with its polarisability, in the gas", "formula": "S2V", "about": "Each species is calculated as one molecule in vacuum, in its lowest form found. Molecules are chosen to fill series, and some have never been made.", "series": ["The ions of MS2, in the gas"], "method": {"structure": "The lowest form found of the neutral, a doublet, from starts that the learned potential OrbMol-v2 proposed. It was relaxed in ωB97X-D3(BJ), in PySCF.", "cross_section": "The binary-encounter-Bethe (BEB) model of Kim and Rudd (Phys. Rev. A 50, 3954), a formula with no fitted constant, on the binding and kinetic energies of Hartree–Fock orbitals from PySCF 2.15.1. Those are in def2-TZVP. The level with the largest share (73%) of the orbital that ωB97X-D3(BJ)'s ion lacks is moved to ωB97M-V's vertical ionisation energy, as is any that lies above that, and the others keep Hartree–Fock's energies, which are often too deep. The rates depend strongly on those levels, so they're rougher than the peak. It's the total over all the ions that a collision gives, but leaves out excitation followed by autoionisation. Orbitals of like energies are listed together. Atoms beyond Ne have that basis uncontracted, and SBKJC core potentials, after Huo and Kim (Chem. Phys. Lett. 319, 576). Ionisation from those cores is left out.", "on_G₀W₀'s_levels": "The same sum, on ωB97X-D3(BJ)'s orbitals in that basis, with their binding energies from PySCF's G₀W₀ (density-fitted, by analytic continuation), and with no level moved. Each estimates a band of the photoelectron spectrum, without spin–orbit coupling, though beyond about 20 eV a real band often breaks up into satellites. Levels that DFT puts deeper than 40 eV only keep DFT's energies, and are marked so. A level's make-up is Löwdin's, in the free atoms' orbitals. Each spin has levels of its own, which only roughly stand for the ion's multiplets.", "dipole_and_polarisability": "ωB97M-V without its VV10 term, in PySCF, with all electrons in x2c-TZVPPall and diffuse functions. The polarisability is the electronic part alone, from the dipole in small static fields."}, "checks_against_measurements": ["On 1 measured peak cross section of a transition metal's compound, BEB on Hartree–Fock's levels is off by 0.30 Å² (2.0%), but that is too few to judge. BEB on G₀W₀'s levels is off by 9.7%.", "The rates, and the cross sections away from the peak, aren't checked.", "On 23 measured first photoelectron bands of transition metals' compounds (mostly closed shells), G₀W₀ is off by a mean of 0.25 eV (2.6%) and at most 0.7 eV, which passes the limit of 5% that was set beforehand. Their deeper levels aren't checked.", "On 16 measured polarisabilities (of hydrides, halides, three metallocenes and OsO4), ωB97M-V is off by a mean of 0.31 Å³ (3.6%), which passes the limit of 6% that was set beforehand, as do its trends. It had no case like this one, so this counts as unchecked."], "doubts": ["Some of these results are doubtful; see the notes after them."], "vertical_ionisation_energy_eV": {"ωB97M-V": 8.82, "PBE0-D3(BJ)": 8.83, "r²SCAN-D4": 8.64, "B2GP-PLYP-D3(BJ)": 9.46, "CCSD(T)": 8.89}, "Hartree–Fock_orbitals_[binding_eV,kinetic_eV,electrons]": [[8.7, 23.6, 1, "moved to the ionisation energy"], [9.1, 24.2, 1], [9.3, 25.7, 1], [10.4, 20.1, 1], [11.5, 19.8, 2], [11.6, 30.7, 1], [11.7, 21.7, 1], [11.7, 27.2, 1], [12.1, 22.6, 1], [12.3, 85.2, 1], [13.2, 80.0, 1], [14.6, 121.0, 1, "moved to the ionisation energy"], [22.3, 20.5, 1], [23.0, 15.2, 1], [25.1, 15.8, 1], [25.5, 14.1, 1], [53.4, 74.2, 2], [54.0, 72.8, 1], [59.6, 74.2, 3], [86.7, 40.8, 1], [91.7, 40.9, 1]], "BEB_cross_section_Å²": {"10 eV": 0.317, "12 eV": 1.22, "15 eV": 3.35, "20 eV": 6.1, "30 eV": 9.23, "50 eV": 11.2, "70 eV": 11.4, "100 eV": 10.7, "200 eV": 8.22, "500 eV": 4.75, "1000 eV": 2.86}, "its_peak": {"eV": 62, "Å²": 11.4}, "BEB_rate_coefficient_for_Maxwellian_electrons_m³_per_s": {"kT = 2 eV": {"value": 6.3e-16, "with_the_methods'_highest_and_lowest_ionisation_energies": [5.2e-16, 6.5e-16]}, "kT = 3 eV": {"value": 4.3e-15, "with_the_methods'_highest_and_lowest_ionisation_energies": [3.8e-15, 4.4e-15]}, "kT = 5 eV": {"value": 2.3e-14, "with_the_methods'_highest_and_lowest_ionisation_energies": [2.1e-14, 2.4e-14]}, "kT = 10 eV": {"value": 1e-13, "with_the_methods'_highest_and_lowest_ionisation_energies": [9.5e-14, 1e-13]}}, "on_G₀W₀'s_levels": {"G₀W₀_levels_[binding_eV,kinetic_eV,electrons,make-up]": [[9.0, 21.4, 1, "93% S 3p"], [9.2, 20.4, 1, "95% S 3p"], [9.2, 46.2, 1, "63% S 3p, 26% V 3d"], [9.8, 30.2, 1, "78% S 3p"], [10.0, 23.3, 1, "88% S 3p"], [10.2, 33.0, 1, "71% S 3p, 28% V 3d"], [10.2, 51.3, 1, "50% S 3p, 49% V 3d"], [10.4, 24.0, 1, "86% S 3p"], [10.6, 50.7, 1, "62% S 3p, 33% V 3d"], [10.6, 67.8, 1, "57% V 3d, 39% S 3p"], [10.9, 63.1, 1, "50% S 3p, 44% V 3d"], [11.0, 32.8, 1, "70% S 3p, 22% V 3d"], [11.0, 68.6, 1, "46% V 3d, 45% S 3p"], [19.9, 17.1, 2, "91% S 3s"], [20.3, 14.6, 2, "82% S 3s"], [49.0, 73.5, 3, "99% V 3p", "DFT's"], [50.6, 74.0, 3, "99% V 3p", "DFT's"], [77.4, 40.6, 2, "98% V 3s", "DFT's"]], "BEB_cross_section_Å²": {"10 eV": 0.251, "12 eV": 1.65, "15 eV": 3.9, "20 eV": 6.66, "30 eV": 10.1, "50 eV": 12.2, "70 eV": 12.4, "100 eV": 11.7, "200 eV": 9.02, "500 eV": 5.2, "1000 eV": 3.13}, "its_peak": {"eV": 62, "Å²": 12.4}, "BEB_rate_coefficient_for_Maxwellian_electrons_m³_per_s": {"kT = 2 eV": 7.3e-16, "kT = 3 eV": 4.9e-15, "kT = 5 eV": 2.6e-14, "kT = 10 eV": 1.1e-13}, "agreement": "Its first level, at 8.98 eV, is 2% above ωB97M-V's vertical ionisation energy. Its peak is 9% above that on Hartree–Fock's levels, and its rate at kT = 3 eV is 15% above theirs."}, "in_ωB97M-V": {"dipole_moment_D": 4.76, "mean_polarisability_Å³": 12.5}, "atoms_in_ωB97X-D3(BJ)_Å": "V 0.000 0.000 0.000; S 1.859 0.756 0.037; S -1.285 1.055 -1.125", "notes_on_the_results": {"doubts": ["The double hybrid lies 0.64 eV outside the other functionals' range for the vertical ionisation energy. Either side may be wrong, as where one determinant describes a species badly.", "In the reference determinant of CCSD(T), VS2 is a mixture of spins (⟨S²⟩ is 1.02, against 0.75 for a pure doublet), which makes CCSD(T) and B2GP-PLYP-D3(BJ) less sure.", "In ωB97M-V, VS2⁺ at the neutral's structure is a mixture of spins (⟨S²⟩ is 0.78, against 0.00 for a pure singlet), and no energy is corrected for that."]}, "run_times": ["ωB97X-D3(BJ) relaxations of a neutral species, with its vibrations, and its single points in four functionals and with spin–orbit coupling, and its ions at that structure, its Hartree–Fock orbitals and its dipole in small fields, in PySCF (3 atoms): 590 s on 4 vCPUs (AMD EPYC).", "ωB97X-D3(BJ) single points of a neutral and its cation, with the neutral's Hartree–Fock orbitals and G0W0 levels, in PySCF (3 atoms): 68 s on 4 vCPUs (AMD EPYC)."]}